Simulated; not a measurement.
{"formula": "Cu2SbTe2", "space_group": "P6_3/mmc", "property": "plasma frequency and Fermi velocity", "method": {"name": "r²SCAN+rVV10", "program": "The DFT code and BoltzTraP2 26.3.1", "known_error": "In our tests on 28 metals, its plasma frequencies missed the measured ones by 13% in the median and were mostly too high, most of all in the magnets Fe and FeSn, at 1.7 and 2.6 times the measured."}, "notes": ["BoltzTraP2 interpolated the bands from 9373 irreducible k-points. The sums over the Fermi surface are at 300 K, without spin–orbit coupling. The plasma frequency is Drude's, unscreened. All electrons are taken to have one mean free path λ, which isn't calculated. Correlations that make electrons heavier are left out."], "caution": "Some of these results are doubtful; see the notes after them.", "values": {"plasma_frequency_eV": 3.89, "rms_fermi_velocity_1e5_m_per_s": 5.46, "resistivity_times_mean_free_path_1e-16_ohm_m2": 18.9, "lowest_plasma_frequency_eV": 3.83, "highest_plasma_frequency_eV": 4.02, "resistivity_times_mean_free_path_along_best_axis_1e-16_ohm_m2": 18.2, "resistivity_times_mean_free_path_along_worst_axis_1e-16_ohm_m2": 19.3}, "structure": {"cell": {"a": 4.099, "c": 15.524}, "sites": [["Cu", "4e", 0, 0, 0.1631], ["Sb", "2c", "1/3", "2/3", 0.25], ["Te", "4f", "1/3", "2/3", 0.5891]], "relaxed_in": "r²SCAN+rVV10", "starting_structure": "a calculated one from the Alexandria database"}, "ground_state": {"method": "r²SCAN+rVV10", "program": "dft", "energy_above_hull_meV_per_atom": 34, "magnetic_order": "none"}, "notes_on_the_results": {"notes": ["The plasma frequency is 3.83 eV in the ab plane and 4.02 along c, with a root mean square of 3.89. On their own k-mesh, these sums have 0.44 states per eV and atom at the Fermi level.", "The resistivity times λ is 19.3 × 10⁻¹⁶ Ω m² in the ab plane and 18.2 along c, with a harmonic mean of 18.9.", "These figures aren't quite converged: between the two densest k-meshes that were used, the lowest, the middle and the highest plasma frequency differ by 0.00, 0.00 and 0.28 eV, and their root mean square by 2%."]}, "run_times": {"this_property": ["r²SCAN+rVV10 single point with band energies (10 atoms, 300 k-points, bands at 32 k-points): 21 s on 4 vCPUs (AMD EPYC).", "r²SCAN+rVV10 single point with band energies, 23 runs (10 atoms, 300 k-points): from 9 s (bands at 90 k-points) to 41 s (bands at 1,041 k-points) on 16 vCPUs (AMD EPYC), summing to 10 min.", "BoltzTraP2, band interpolation and Boltzmann transport, 5 runs (10 atoms): from 5 s (11 bands, 32 irreducible k-points) to 19 s (12 bands, 1,288 irreducible k-points) on 4 vCPUs, summing to 46 s.", "BoltzTraP2, band interpolation and Boltzmann transport, 2 runs (10 atoms, 12 bands): 96 s (3,267 irreducible k-points) and 8.7 min (9,373 irreducible k-points) on 32 vCPUs.", "Together these used 8.2 vCPU-hours."]}}